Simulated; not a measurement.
{"formula": "Cs2SrPa2O7", "space_group": "I4/mmm", "property": "elastic stiffness", "method": {"name": "r²SCAN, from the stresses under strains of about 1% with the atoms relaxed, at 0 K", "program": "dft", "known_error": "In our tests of r²SCAN on semiconductors and insulators without moments, the bulk modulus was typically 6% from the measured one (167 crystals), and the shear modulus 4%, mostly too high (57), but no tested crystal had Pa."}, "notes": ["The constants are the independent ones, in Voigt's notation, with x along a and y in the plane of a and b.", "The first three moduli are a polycrystal's, as Hill's means of Reuss's and Voigt's bounds, and they give the sound speeds and the Debye temperature. The hydrostatic bulk modulus is a single crystal's, in the limit of zero pressure. The minimum conductivity is Cahill's estimate of what vibrations alone would carry in the same solid fully disordered, at high temperature, and isn't the crystal's.", "An elastically stable crystal can still have unstable vibrations.", "The values leave out spin–orbit coupling.", "The remaining notes are on the crystal's structure and ground state.", "Few compounds of Pa have been made, so a missing competing phase is likelier than usual.", "Where empty 5f levels set the gap, that in r²SCAN can be far narrower than a hybrid functional's, and we haven't tested it against measurement.", "With spin–orbit coupling a gap in r²SCAN is usually too narrow, so it needn't be nearer the real one than the gap without."], "values": {"bulk_modulus_GPa": 67.4, "shear_modulus_GPa": 34.1, "young_modulus_GPa": 87.5, "poisson_ratio": 0.28, "elastically_stable": true, "elastic_constants_GPa": {"C11": 173, "C12": 41.5, "C13": 33.8, "C33": 82.0, "C44": 20.2, "C66": 42.7}, "density_g_per_cm3": 6.66, "hydrostatic_bulk_modulus_GPa": 62.9, "bulk_modulus_bounds_GPa": [62.9, 71.9], "shear_modulus_bounds_GPa": [30.2, 37.9], "universal_anisotropy_index": 1.4, "bulk_over_shear_modulus": 1.98, "young_moduli_along_x_y_z_GPa": [155, 155, 71.4], "linear_compressibilities_along_x_y_z_per_TPa": [3.14, 3.14, 9.61], "longitudinal_sound_speed_km_per_s": 4.12, "transverse_sound_speed_km_per_s": 2.26, "mean_sound_speed_km_per_s": 2.52, "debye_temperature_K": 280, "minimum_lattice_thermal_conductivity_W_per_m_K": 0.67}, "structure": {"cell": {"a": 4.405, "c": 23.839}, "sites": [["Cs", "4e", 0, 0, 0.194], ["Sr", "2a", 0, 0, 0], ["Pa", "4e", 0, 0, 0.4091], ["O", "2b", 0, 0, 0.5], ["O", "4e", 0, 0, 0.324], ["O", "8g", 0, 0.5, 0.0782]], "relaxed_in": "r²SCAN", "starting_structure": "a calculated one from the Alexandria database"}, "ground_state": {"method": "r²SCAN", "program": "dft", "energy_above_hull_meV_per_atom": 0, "magnetic_order": "none"}, "run_times": {"this_property": ["r²SCAN relaxation in a fixed cell for the elastic constants, 4 runs (12 atoms, 100 k-points): from 14 s (5 steps) to 29 s (6 steps) on 16 vCPUs (Intel Xeon), summing to 73 s.", "r²SCAN relaxation in a fixed cell for the elastic constants (12 atoms, 100 k-points, 1 step): 17 s on 4 vCPUs (Intel Xeon).", "Together these used 21 vCPU-minutes."]}}